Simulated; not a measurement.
{"formula": "NiIr", "space_group": "Cm", "property": "magnetocrystalline anisotropy and orbital moments", "method": {"name": "r²SCAN with spin–orbit coupling, in the projected form, by second variation, summed by tetrahedra, without the spins' canting", "program": "dft", "known_error": "On 20 ferromagnetic metals in our tests, given their measured structures and orders, it had the measured easy direction for 16 and the anisotropy constant within a factor of two for 10, but another order can reverse its sign. r²SCAN has no unique form for spins that can tilt. On 60 random magnets with small cells, in the DFT code but with smearing, older PAW data and coarser k-meshes, the spin–orbit part in its multicollinear form, which we trust less, differed from the projected form's by a median of 21%, and had the other sign for 6."}, "notes": ["The anisotropy field is 2K/M, the magnetic hardness is √(K/μ₀M²), and the bound on the energy product is for a coercivity as large as that field.", "With so heavy an element, second variation can be a third off a self-consistent result.", "The anisotropy is for 0 K, and includes the dipolar energy. We haven't tested the orbital moments against measurements.", "An element's sites are numbered as they come in the structure.", "The remaining notes are on the crystal's structure and ground state.", "r²SCAN can give a metal moments that are too large, or that the real one lacks, and can choose the wrong order."], "structure": {"cell": {"a": 9.466, "b": 2.669, "c": 6.219, "beta": 105.36}, "sites": [["Ni", "2a", 0, 0, 0], ["Ni", "2a", 0.0541, 0, 0.6057], ["Ni", "2a", 0.3909, 0, 0.275], ["Ir", "2a", 0.3351, 0, 0.6652], ["Ir", "2a", 0.6663, 0, 0.3294], ["Ir", "2a", 0.7217, 0, 0.9421]], "relaxed_in": "r²SCAN", "starting_structure": "a calculated one from the Alexandria database"}, "values": {"anisotropy_constant_MJ_per_m3": 12.2, "anisotropy_energy_meV_per_magnetic_atom": 1.2, "easy_axis": "[1 0 0.58]", "hard_axis": "b", "direction_is_clear_of_the_k_point_error": true, "anisotropy_field_T": 56, "magnetic_hardness_parameter": 7.15, "bound_on_the_energy_product_kJ_per_m3": 60, "spin_magnetisation_T": 0.55, "orbital_moments_μB": {"spins along [1 0 0.58]": {"Ni1": 0.048, "Ni2": 0.025, "Ni3": 0.039, "Ir1": 0.015, "Ir2": 0.071, "Ir3": 0.045}, "spins along [−0.09 0 1]": {"Ni1": 0.019, "Ni2": 0.006, "Ni3": 0.027, "Ir1": 0.053, "Ir2": 0.081, "Ir3": 0.1}}}, "ground_state": {"method": "r²SCAN", "program": "dft", "energy_above_hull_meV_per_atom": 73, "magnetic_order": "ferromagnetic"}, "notes_on_the_results": {"notes": ["Spin–orbit coupling is added to the collinear state by second variation. In r²SCAN the spin moments within atomic spheres are Ni1 0.66, Ni2 0.80, Ni3 0.92, Ir1 0.31, Ir2 0.51, Ir3 0.50 μB. The magnetic atoms are taken to be those of Ni1, Ni2, Ni3, Ir2 and Ir3.", "The easiest direction is [1 0 0.58]. Spins along [−0.09 0 1] cost 1.15 meV per magnetic atom more, and along b, the hardest, 1.55. The barrier between the first two is K = 12.20 MJ/m³, to within about 0.23 from the k-points and how they are summed.", "In meV per magnetic atom, the energy along [−0.09 0 1] less that along [1 0 0.58] is made of +1.13 from spin–orbit coupling in second variation with smearing, +0.02 from removing the smearing and +0.00 from the dipolar fields between the atoms (without a sample's shape). Half the change in each element's spin–orbit energy is Ni −0.28, Ir +1.13. That splits what two elements cause together equally between them, and would add up to the first part if second order were exact.", "Orbital moments are means over a site's atoms, projected on orthogonalised (Löwdin) atomic orbitals, in second variation, and positive where parallel to the atom's spin.", "The dipolar part is summed over the spin density of the run without spin–orbit coupling. It leaves out each atom's field on itself, taking an atom to be all the points that lie nearest to it.", "In its projected form, r²SCAN sees the spin density only along the direction that is being tested, so a tilt of the spins away from that direction has no exchange field. Symmetry lets the spins cant when they lie along some of these directions. The projected form leaves out the energy of that canting, which can exceed the whole anisotropy, and reverse its sign.", "The finest k-mesh has 12,960 points. The directions' energies are summed on it by tetrahedra, which have no smearing but converge more slowly with the k-mesh. The density, the spin and orbital moments and the elements' shares have a Gaussian smearing of 0.1 eV. The PAW data and the cutoff, of 627 eV, are the defaults of the DFT code.", "The remaining notes are on the crystal's structure and ground state.", "The crystal lies 73 meV per atom above another structure of this formula, one from Alexandria in space group I4_1/amd."]}, "run_times": {"this_property": ["r²SCAN single point (6 atoms, 480 k-points, spin-polarised): 78 s on 8 vCPUs (Intel Xeon).", "NumPy and SciPy, dipolar sum over the spin density: 4 s on 8 vCPUs (Intel Xeon).", "r²SCAN single point with force-theorem magnetic anisotropy, continued from the converged state, 2 runs (6 atoms, 480 k-points, spin-polarised): 5.5 min (3,840-point k-mesh for the non-self-consistent bands) and 14 min (12,960-point k-mesh for the non-self-consistent bands) on 8 vCPUs (Intel Xeon).", "Together these used 2.8 vCPU-hours."]}}